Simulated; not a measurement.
{"formula": "BaAu2GeSe2S2", "space_group": "C2", "property": "Seebeck coefficient against doping and temperature", "of": {"carriers": "electrons"}, "method": {"name": "Boltzmann equation at a constant relaxation time, on HSE06's bands with spin–orbit coupling, as our own script fitted them to its levels and r²SCAN's", "program": "The DFT code and BoltzTraP2 26.3.1", "known_error": "In our tests on 16 doped crystals with gaps under 1 eV in r²SCAN, it missed 66 measured coefficients by 20 μV/K in the median, and nine in ten by under 70."}, "notes": ["BoltzTraP2 interpolated the bands from 241 k-points that symmetry leaves distinct, and misses further points near the edges by about 1 meV.", "Each mass is that of one parabolic band with as many electrons and the same conductivity or Seebeck coefficient.", "The values without an axis are for grains of all orientations side by side. In so low a symmetry the axes are the conductivity's principal ones, which are found anew at each doping and temperature.", "While one sign of carrier conducts, the coefficient depends on how the relaxation time changes with energy, and not on its length. The second set of values has scattering in proportion to the density of states, which in doped crystals missed measurements by more, nearly always falling short, and sometimes had the wrong sign.", "The highest power factor is sought among the dopings of 10¹⁷ to 10²¹ per cm³ that give the coefficient the carriers' own sign, and leave the Fermi level within 0.5 eV of the gap.", "Doping only moves the Fermi level in the static crystal's bands, which is crude at 10²¹ per cm³. Phonon drag and polarons are left out, and whether the crystal can be so doped or so heated isn't calculated."], "caution": "Some of these results are doubtful; see the notes after them.", "structure": {"cell": {"a": 10.296, "b": 7.807, "c": 6.536, "beta": 127.5}, "sites": [["Ba", "2a", 0, 0, 0], ["Au", "4c", 0.1781, 0.4825, 0.16], ["Ge", "2b", 0, 0.487, 0.5], ["Se", "4c", 0.1684, 0.6654, 0.4557], ["S", "4c", 0.1619, 0.3191, 0.8477]], "relaxed_in": "r²SCAN+rVV10", "starting_structure": "a calculated one from the Open Quantum Materials Database"}, "values": {"net_doping_per_cm3": [1e+18, 1e+19, 1e+20, 1e+21], "seebeck_coefficient_microvolt_per_K": {"300 K": [-431, -238, -84, -34], "600 K": [-523, -327, -148, -59], "900 K": [-583, -386, -200, -78]}, "seebeck_coefficient_with_scattering_by_density_of_states_microvolt_per_K": {"300 K": [-376, -189, -52, 37], "600 K": [-467, -272, -99, 35], "900 K": [-518, -322, -135, 19]}, "seebeck_coefficient_by_axis_microvolt_per_K": {"best conducting": {"300 K": [-429, -237, -84, -41], "600 K": [-523, -327, -150, -68], "900 K": [-586, -389, -205, -88]}, "second": {"300 K": [-433, -240, -84, -28], "600 K": [-524, -328, -148, -50], "900 K": [-581, -384, -198, -69]}, "third": {"300 K": [-430, -238, -84, -31], "600 K": [-522, -326, -147, -54], "900 K": [-580, -384, -197, -73]}}, "conductivity_over_relaxation_time_1e18_per_ohm_m_s": {"300 K": [0.071, 0.71, 6.6, 43], "600 K": [0.067, 0.66, 6.3, 40], "900 K": [0.06, 0.6, 5.6, 36]}, "conductivity_over_relaxation_time_by_axis_1e18_per_ohm_m_s": {"best conducting": {"300 K": [0.081, 0.8, 7.4, 52], "600 K": [0.075, 0.75, 7.1, 49], "900 K": [0.068, 0.68, 6.4, 44]}, "second": {"300 K": [0.07, 0.7, 6.6, 41], "600 K": [0.066, 0.66, 6.2, 38], "900 K": [0.059, 0.59, 5.6, 33]}, "third": {"300 K": [0.063, 0.62, 5.8, 35], "600 K": [0.058, 0.58, 5.5, 33], "900 K": [0.052, 0.52, 4.9, 30]}}, "undoped_seebeck_coefficient_microvolt_per_K": {"900 K": -71}, "undoped_seebeck_coefficient_with_scattering_by_density_of_states_microvolt_per_K": {"900 K": 65}, "undoped_seebeck_coefficient_by_axis_microvolt_per_K": {"best conducting": {"900 K": 216}, "second": {"900 K": -68}, "third": {"900 K": -512}}, "undoped_conductivity_over_relaxation_time_1e18_per_ohm_m_s": {"900 K": 0.001}, "undoped_conductivity_over_relaxation_time_by_axis_1e18_per_ohm_m_s": {"best conducting": {"900 K": 0.0012}, "second": {"900 K": 0.001}, "third": {"900 K": 0.0008}}, "undoped_carriers_of_each_sign_per_cm3": {"900 K": 8800000000000000.0}, "fermi_level_above_the_conduction_band_bottom_eV": {"300 K": [-0.06, 0.0, 0.12, 0.43], "600 K": [-0.18, -0.06, 0.1, 0.41], "900 K": [-0.33, -0.15, 0.06, 0.37]}, "conductivity_mass_in_electron_masses": {"300 K": [0.4, 0.4, 0.43, 0.66], "600 K": [0.42, 0.43, 0.45, 0.71], "900 K": [0.47, 0.47, 0.5, 0.79]}, "seebeck_mass_in_electron_masses": {"300 K": [0.61, 0.62, 0.63, 1.1], "600 K": [0.63, 0.63, 0.65, 1.0], "900 K": [0.67, 0.67, 0.69, 0.9]}, "highest_power_factor_over_relaxation_time_1e10_W_per_m_K2_s": {"300 K": 5.1, "600 K": 14, "900 K": 25}, "doping_at_that_power_factor_per_cm3": {"300 K": 4e+19, "600 K": 1e+20, "900 K": 3e+20}, "seebeck_coefficient_at_that_power_factor_microvolt_per_K": {"300 K": -136, "600 K": -136, "900 K": -133}, "gap_of_these_bands_eV": 1.38}, "ground_state": {"method": "r²SCAN+rVV10", "program": "dft", "energy_above_hull_meV_per_atom": 29, "magnetic_order": "none"}, "notes_on_the_results": {"notes": ["The bands are r²SCAN's, corrected by a fit to HSE06's own levels at 40 k-points. Near the edges the fit misses a point that is left out of it by about 3 meV, on average.", "The bands have a gap of 1.38 eV, against a gap of 0.94 eV in r²SCAN with spin–orbit coupling.", "Within 0.3 eV of their bottom, the conduction bands have minima at Γ (one valley) and at the zone-boundary point k = (1, 0, 0) (one valley, 0.01 eV higher). Here k is in the reciprocal axes of the conventional cell. Valleys with a barrier of under 15 meV between them count as one.", "The undoped values hang on the gap, and the coefficient above all on the assumption that electrons and holes have the same relaxation time. At 900 K the two sets disagree even in its sign, so the bands alone don't settle it. At 900 K they hold only for a perfect crystal, since a real one's defects can outnumber so few carriers. At 300 and 600 K the gap is too wide for the sums to give them.", "The remaining notes are on the crystal's structure and ground state.", "At its size, the gap in r²SCAN+rVV10 is typically 20 to 40% too narrow, by our tests, and can be under half the real one."]}, "run_times": {"this_property": ["r²SCAN single point, 2 runs (8 atoms): 11 s (48 k-points) and 27 s (192 k-points) on 4 vCPUs (AMD EPYC).", "r²SCAN single point with band energies (8 atoms, 108 k-points, bands at 185 k-points): 16 s on 16 vCPUs (AMD EPYC).", "r²SCAN single point with band energies (8 atoms, 108 k-points, bands at 10 k-points): 21 s on 4 vCPUs (AMD EPYC).", "r²SCAN+SOC single point with band energies, 5 runs (8 atoms, 105 k-points): from 20 s (bands at 10 k-points) to 50 s (bands at 107 k-points) on 16 vCPUs (AMD EPYC), summing to 2.6 min.", "Gaussian-process model of a hybrid's correction to the bands, 3 runs: 1 to 2 s each on 4 vCPUs (AMD EPYC), summing to 5 s.", "HSE06+SOC single point with band energies, 2 runs (8 atoms, 3×3×3 k-mesh, light settings): 1.8 min (bands at 12 k-points) and 3.1 min (bands at 18 k-points) on 16 vCPUs (AMD EPYC).", "BoltzTraP2, band interpolation and Boltzmann transport (8 atoms, 6 bands, 241 irreducible k-points): 6 s on 4 vCPUs (AMD EPYC).", "BoltzTraP2, band interpolation and search for valleys (8 atoms, 6 bands, 241 irreducible k-points): 4 s on 4 vCPUs (AMD EPYC).", "Together these used 2.2 vCPU-hours."]}}